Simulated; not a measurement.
{"formula": "TiRhAs", "space_group": "F-43m", "property": "infrared spectrum", "method": {"name": "r²SCAN, from the harmonic vibrations at Γ and the Born charges", "program": "dft", "known_error": "In our tests of r²SCAN on 200 measured infrared and Raman lines of 41 crystals, half of the frequencies were within 1.6% and nine in ten within 7%, soft ones worst, but no intensity was compared with a measurement."}, "notes": ["By symmetry, the optical modes are 2T2, seen in both Raman and infrared spectra.", "Only a few kinds of bond are examined in naming a mode's motion, so it may also stretch others.", "The lines are at their harmonic, transverse frequencies. Stability away from Γ wasn't calculated. Intensities are areas, averaged over directions and for a mole of the formula as it's written. A relative one has the largest as 100. Only the main shares of the kinetic energy are given."], "structure": {"cell": {"a": 5.856}, "sites": [["Ti", "4a", 0, 0, 0], ["Rh", "4c", 0.25, 0.25, 0.25], ["As", "4b", 0.5, 0.5, 0.5]], "relaxed_in": "r²SCAN", "starting_structure": "a calculated one from the Open Quantum Materials Database"}, "values": {"infrared_active_lines": 2, "strongest_line_cm-1": 254, "its_intensity_km_per_mol": 1362, "total_intensity_km_per_mol": 1456, "highest_polar_longitudinal_frequency_cm-1": 304, "lines": [{"frequency_cm-1": 218, "symmetry": "T2", "relative_intensity": 7, "raman_active": true, "kinetic_energy": "As 67%, Rh 20%", "motion": "stretches Rh–As"}, {"frequency_cm-1": 254, "symmetry": "T2", "relative_intensity": 100, "raman_active": true, "kinetic_energy": "Ti 65%, Rh 34%"}]}, "ground_state": {"method": "r²SCAN", "program": "dft", "energy_above_hull_meV_per_atom": 0, "magnetic_order": "none"}, "notes_on_the_results": {"notes": ["The Born charges, as means over directions and each element's atoms, are 3.36 for Ti, −4.88 for Rh and 1.51 for As. A flat surface's strongest phonon polariton, at which the permittivity is −1, lies at 302 cm⁻¹.", "The remaining notes are on the crystal's structure and ground state.", "At its size, the gap in r²SCAN is typically 20 to 40% too narrow, by our tests, and can be under half the real one."]}, "run_times": {"this_property": ["r²SCAN DFPT Γ-point phonons, permittivity and Born charges with their ground state (3 atoms, 7×7×7 k-mesh, further k-points of its own for the field's response): 20 s on 4 vCPUs (Intel Xeon)."]}}